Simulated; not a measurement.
{"molecule": "NbS2", "what": "How niobium disulfide ionises, takes up an electron and breaks into ions, in the gas", "formula": "NbS2", "about": "Each species is calculated as one molecule in vacuum, in its lowest form found. Molecules are chosen to fill series, and some have never been made.", "series": ["The ions of MS2, in the gas", "Ions by the loss of S from MS2, in the gas"], "method": {"program": "PySCF 2.15.1, with density fitting. Our own code converges most of its orbitals, by direct minimisation, moves the atoms, and does some of its sums in a faster order.", "structures": "Relaxed in ωB97X-D3(BJ) and def2-TZVP (def2-SVP on C and H past 12 atoms), with core potentials beyond Kr, and with diffuse s and p functions for an anion. Differences of its forces gave the harmonic vibrations. Hirshfeld's charges and spins rest on spherical, spin-restricted Hartree–Fock atoms in their ground configurations, with fractional fillings.", "search": "A neutral's shapes, conformers and spins were searched with the learned potential OrbMol-v2, and then with DFT. Each ion was relaxed in its likely spins, first in def2-SVP, from the neutral's structure, from forms that the potential proposed and, with up to 8 atoms, from stretched and bent ones. It's the lowest form that any start reached, even if its bonds changed. Other isomers weren't searched for, and may lie lower.", "energies": "Differences of single points on those structures, with all electrons and scalar relativity (X2C), in x2c-TZVPPall with diffuse s, p and d functions (on H, x2c-TZVPall with a diffuse s). Each electronic state is the lowest found in ωB97X-D3(BJ), and the other methods start from it. Open shells are unrestricted, and so is a singlet where that was found to lower it. The main method is ωB97M-V, whose VV10 term is added after convergence, and B2GP-PLYP is a double hybrid. Each species has the spin that is lowest in ωB97M-V, unless all three other functionals put another lower. PBE0, and r²SCAN more so, tend to spread a hole or an extra electron too widely, which makes such ions too stable. An anion counts only if it holds its electron, in ωB97M-V and at its own structure, since the energy of one that doesn't depends on the basis.", "CCSD(T)": "On BHandHLYP's determinant of the same state, in x2c-QZVPPall with diffuse s to f functions (on H, x2c-TZVPPall with diffuse s and p). The empty orbitals are cut to the natural ones with fillings over about 10⁻⁴, and MP2 adds the rest. The valence is correlated, with the outer core of groups 1 to 12 and the filled d shell of groups 13 and 14. It isn't extrapolated to a complete basis.", "shared_terms": "Every method's value includes the same spin–orbit shift, from two-component X2C with Boettger's screening, in a split-valence basis, with 30% exact and 70% non-collinear Slater exchange, whose spin part is scaled where a transition metal's spin would otherwise change. In tests that scaling itself lowered a state by up to 0.14 eV (2% of an ionisation energy), and which states had it isn't recorded. The shift can also miss much of a degenerate level's lowering, which matters most in small radicals of heavy metals. Adiabatic values and thresholds are for 0 K, with the same unscaled zero-point energies. Vertical ones have none. An affinity is positive where the anion lies below the neutral."}, "checks_against_measurements": ["On 24 measured vertical ionisation energies of transition metals' compounds (d⁰ and d¹⁰ halides and oxides, metallocenes and two carbonyls), ωB97M-V is off by a mean of 0.22 eV (2.3%), which passes the limit of 5% that was set beforehand, as do its trends. It had no case like this one, so this counts as unchecked.", "On 23 measured adiabatic ionisation energies of transition metals' compounds (small oxides, carbonyls, Cp compounds and three monofluorides), ωB97M-V is off by a mean of 0.22 eV (2.9%), which passes the limit of 5% that was set beforehand, as do its trends. It had no case like this one, so this counts as unchecked.", "On 36 measured adiabatic electron affinities of transition metals' compounds (mostly oxides and carbonyls, with only two halides), ωB97M-V is off by a mean of 0.20 eV (9.8%), which passes the limit of 12% that was set beforehand, as do its trends. It had no case like this one, so this counts as unchecked.", "On 14 measured vertical detachment energies (two thirds of them of metal halides' closed-shell anions), ωB97M-V is off by a mean of 0.13 eV (2.7%), but that is too few to judge. It gave no value for 1 more. Its mean signed error is -2.0%, and its largest is 0.22 eV. Its differences between related molecules are 17% off, and 5 of the 5 that are clearly not zero have the right sign. The other methods' mean errors are PBE0-D3(BJ) 11.1% on 14, r²SCAN-D4 15.0% on 14, B2GP-PLYP-D3(BJ) 5.4% on 14, CCSD(T) 1.2% on 14.", "On 16 measured thresholds of dissociative ionisation (of halomethanes, three hydrides and three carbonyls), ωB97M-V is off by a mean of 0.25 eV (2.1%), which passes the limit of 3% that was set beforehand, as do its trends. It had no case like this one, so this counts as unchecked.", "Vertical affinities and the other thresholds have no check of their own."], "check_of_the_search": "120 of these molecules, of up to 25 atoms, were drawn at random and calculated again from other starts, with twice the search. Of 63 main-group ones, 59 kept their ionisation energies and adiabatic affinity within 0.05 eV (about 0.5% of an ionisation energy), and in 1 a value changed by over 0.2 eV or only one search found the ion. Of 57 with a transition metal, 54 kept their ionisation energies and adiabatic affinity within 0.05 eV (about 0.5% of an ionisation energy), and in none a value changed by over 0.2 eV or only one search found the ion.", "check_in_a_second_code": "Psi4 1.11 repeated ωB97M-V's single points for 56 small molecules drawn at random, from its own first guess and with no search for the electronic state. Of 99 adiabatic ionisation energies and affinities, 88 agree within 0.02 eV (about 0.2% of an ionisation energy, or 1% of an affinity), and 9 differ by over 0.1 eV. In 8 of those Psi4's total energies are the higher, as they would be if it stopped in a higher state. The median difference is 0.3 meV. ", "doubts": ["Some of these results are doubtful; see the notes after them."], "ionisation": {"vertical_ionisation_energy": {"eV": {"ωB97M-V": 7.96, "PBE0-D3(BJ)": 8.02, "r²SCAN-D4": 7.97, "B2GP-PLYP-D3(BJ)": 7.62, "CCSD(T)": 7.8}, "agreement": "They agree on its sign, and span 0.40 eV (5% of ωB97M-V's).", "of_which_eV": {"spin–orbit": 0.0}}, "adiabatic_ionisation_energy": {"eV": {"ωB97M-V": 7.91, "PBE0-D3(BJ)": 7.99, "r²SCAN-D4": 7.98, "B2GP-PLYP-D3(BJ)": 7.67, "CCSD(T)": 7.84}, "agreement": "They agree on its sign, and span 0.32 eV (4% of ωB97M-V's).", "of_which_eV": {"zero-point": 0.01, "spin–orbit": 0.0}}, "the_ion's_relaxation_from_the_neutral's_structure_in_ωB97M-V_eV": -0.05, "the_orbital_that_is_emptied_in_ωB97M-V": {"percent_on": {"Nb 4d": 67, "Nb 5s": 22, "S 3p": 7}, "rms_radius_Å": 1.5, "without_that_electron_it_is_a": "singlet"}}, "attachment": {"vertical_electron_affinity": {"eV": {"ωB97M-V": 1.98, "PBE0-D3(BJ)": 1.96, "r²SCAN-D4": 1.95, "B2GP-PLYP-D3(BJ)": 1.75, "CCSD(T)": 1.84}, "agreement": "They agree on its sign, and span 0.23 eV (12% of ωB97M-V's).", "of_which_eV": {"spin–orbit": 0.02}}, "adiabatic_electron_affinity": {"eV": {"ωB97M-V": 2.24, "PBE0-D3(BJ)": 2.18, "r²SCAN-D4": 2.18, "B2GP-PLYP-D3(BJ)": 1.97, "CCSD(T)": 2.09}, "agreement": "They agree on its sign, and span 0.27 eV (12% of ωB97M-V's).", "of_which_eV": {"zero-point": 0.01, "spin–orbit": 0.02}}, "anion's_vertical_detachment_energy": {"eV": {"ωB97M-V": 2.48, "PBE0-D3(BJ)": 2.43, "r²SCAN-D4": 2.4, "B2GP-PLYP-D3(BJ)": 2.25, "CCSD(T)": 2.32}, "agreement": "They agree on its sign, and span 0.23 eV (9% of ωB97M-V's).", "of_which_eV": {"spin–orbit": 0.02}}, "the_ion's_relaxation_from_the_neutral's_structure_in_ωB97M-V_eV": -0.24, "the_extra_electron's_orbital_in_the_relaxed_anion_in_ωB97M-V": {"percent_on": {"Nb 4d": 77, "S 3p": 16, "beyond the free atoms' filled and partly filled shells": 8}, "rms_radius_Å": 1.6, "without_that_electron_it_is_a": "doublet"}}, "breaking": {"a_threshold_is": "The least energy that an electron has to bring, for two parts at rest in their lowest forms. An ion can appear later than that, since no barrier or rate of breaking is calculated, and attachment happens only at the molecule's resonances, which aren't calculated either. A negative threshold means that the step gives out energy. To break a bond into neutrals or an ion pair, an electron usually has to excite the molecule first, which can take several eV more than the energy given. Only the breaks that are listed were calculated, and another, such as one within a ligand or the loss of H2 or HX, may need less.", "breaks": [{"parts": [{"species": "NbS", "name": "niobium monosulfide", "spins": {"NbS": "quartet", "NbS⁺": "triplet", "NbS⁻": "triplet"}, "in_ωB97M-V_eV": {"adiabatic ionisation energy": 7.13, "adiabatic electron affinity": 1.28}}, {"species": "S", "name": "sulfur atom", "spins": {"S": "triplet", "S⁺": "quartet", "S⁻": "doublet"}, "in_ωB97M-V_eV": {"adiabatic ionisation energy": 10.38, "adiabatic electron affinity": 2.13}}], "thresholds": [{"bond dissociation energy at 0 K": "NbS2 → NbS + S", "eV": {"ωB97M-V": 4.88, "PBE0-D3(BJ)": 4.87, "r²SCAN-D4": 5.06, "B2GP-PLYP-D3(BJ)": 5.2, "CCSD(T)": 5.07}, "agreement": "They agree on its sign, and span 0.33 eV (7% of ωB97M-V's).", "of_which_eV": {"zero-point": -0.05, "spin–orbit": 0.0}}, {"dissociative ionisation": "e⁻ + NbS2 → NbS⁺ + S + 2 e⁻", "eV": {"ωB97M-V": 12.01, "PBE0-D3(BJ)": 12.24, "r²SCAN-D4": 12.64, "B2GP-PLYP-D3(BJ)": 12.43, "CCSD(T)": 12.37}, "agreement": "They agree on its sign, and span 0.63 eV (5% of ωB97M-V's).", "of_which_eV": {"zero-point": -0.04, "spin–orbit": 0.0}, "dissociation_energy_of_NbS2⁺_into_these_in_ωB97M-V_eV": 4.1}, {"dissociative ionisation": "e⁻ + NbS2 → NbS + S⁺ + 2 e⁻", "eV": {"ωB97M-V": 15.26, "PBE0-D3(BJ)": 15.27, "r²SCAN-D4": 15.43, "B2GP-PLYP-D3(BJ)": 15.46, "CCSD(T)": 15.32}, "agreement": "They agree on its sign, and span 0.20 eV (1% of ωB97M-V's).", "of_which_eV": {"zero-point": -0.05, "spin–orbit": 0.0}, "dissociation_energy_of_NbS2⁺_into_these_in_ωB97M-V_eV": 7.35}, {"dissociative attachment": "e⁻ + NbS2 → NbS⁻ + S", "eV": {"ωB97M-V": 3.6, "PBE0-D3(BJ)": 3.81, "r²SCAN-D4": 4.04, "B2GP-PLYP-D3(BJ)": 4.12, "CCSD(T)": 3.73}, "agreement": "They agree on its sign, and span 0.52 eV (14% of ωB97M-V's).", "of_which_eV": {"zero-point": -0.05, "spin–orbit": -0.02}, "dissociation_energy_of_NbS2⁻_into_these_in_ωB97M-V_eV": 5.83}, {"dissociative attachment": "e⁻ + NbS2 → NbS + S⁻", "eV": {"ωB97M-V": 2.75, "PBE0-D3(BJ)": 2.8, "r²SCAN-D4": 2.93, "B2GP-PLYP-D3(BJ)": 3.2, "CCSD(T)": 3.05}, "agreement": "They agree on its sign, and span 0.45 eV (16% of ωB97M-V's).", "of_which_eV": {"zero-point": -0.05, "spin–orbit": -0.02}, "dissociation_energy_of_NbS2⁻_into_these_in_ωB97M-V_eV": 4.99}, {"ion pair": "e⁻ + NbS2 → NbS⁺ + S⁻ + e⁻", "eV": {"ωB97M-V": 9.88, "PBE0-D3(BJ)": 10.17, "r²SCAN-D4": 10.51, "B2GP-PLYP-D3(BJ)": 10.43, "CCSD(T)": 10.35}, "agreement": "They agree on its sign, and span 0.63 eV (6% of ωB97M-V's).", "of_which_eV": {"zero-point": -0.04, "spin–orbit": -0.02}}]}], "notes": ["In ωB97M-V the lowest dissociative ionisation here is e⁻ + NbS2 → NbS⁺ + S + 2 e⁻, at 12.01 eV. It's the lowest in the other methods too.", "In ωB97M-V the lowest dissociative attachment here is e⁻ + NbS2 → NbS + S⁻, at 2.75 eV. It's the lowest in the other methods too."]}, "structures": [{"species": "NbS2", "spin": "doublet", "⟨S²⟩_in_ωB97M-V": 0.76, "starts_relaxed": {"by the learned potential": 8, "by DFT": 5}, "in_ωB97X-D3(BJ)": {"parts": [{"part": "Nb", "count": 1, "Hirshfeld_charge_e": 0.64, "Hirshfeld_spin": 1.05}, {"part": "S", "count": 2, "distances_Å": {"Nb–S": 2.121}, "Hirshfeld_charge_e": -0.32, "Hirshfeld_spin": -0.03}], "angles_degrees": {"S–Nb–S": [109]}, "zero_point_energy_eV": 0.084, "harmonic_wavenumbers_cm⁻¹": "177 586 591", "atoms_Å": "Nb 0.000 0.000 0.000; S 1.936 0.867 -0.039; S -1.288 1.161 -1.222"}}, {"species": "NbS2⁺", "spin": "singlet", "spins_relaxed": ["singlet", "triplet"], "starts_relaxed": {"by the learned potential": 36, "by DFT": 15}, "in_ωB97X-D3(BJ)": {"parts": [{"part": "Nb", "count": 1, "Hirshfeld_charge_e": 1.1}, {"part": "S", "count": 2, "distances_Å": {"Nb–S": 2.082}, "Hirshfeld_charge_e": -0.05}], "angles_degrees": {"S–Nb–S": [105]}, "zero_point_energy_eV": 0.092, "harmonic_wavenumbers_cm⁻¹": "217 622 638", "atoms_Å": "Nb 0.000 0.000 0.000; S 1.885 0.880 -0.087; S -1.195 1.194 -1.217"}}, {"species": "NbS2⁻", "spin": "triplet", "⟨S²⟩_in_ωB97M-V": 2.02, "spins_relaxed": ["singlet", "triplet"], "electronic_energies_of_other_low_spins_over_this_one_eV": {"singlet": {"ωB97M-V": 0.12, "PBE0-D3(BJ)": 0.17, "r²SCAN-D4": 0.14, "B2GP-PLYP-D3(BJ)": 0.09, "note": "This is a mixture of spins (⟨S²⟩ is 0.87 in ωB97M-V), so the pure singlet's gap may differ much. It's probably about twice as large."}}, "starts_relaxed": {"by the learned potential": 36, "by DFT": 14}, "in_ωB97X-D3(BJ)": {"parts": [{"part": "Nb", "count": 1, "Hirshfeld_charge_e": 0.18, "Hirshfeld_spin": 1.99}, {"part": "S", "count": 2, "distances_Å": {"Nb–S": 2.194}, "Hirshfeld_charge_e": -0.59, "Hirshfeld_spin": 0.01}], "angles_degrees": {"S–Nb–S": [124]}, "zero_point_energy_eV": 0.072, "harmonic_wavenumbers_cm⁻¹": "123 512 522", "atoms_Å": "Nb 0.000 0.000 0.000; S 2.077 0.697 0.114; S -1.552 0.969 -1.211"}}], "notes_on_the_results": {"doubts": ["ωB97M-V is 0.47 eV from CCSD(T) for e⁻ + NbS2 → NbS⁺ + S⁻ + e⁻ (and over 0.35 eV for 1 more threshold), so the main value is unsure.", "CCSD(T) is unsure, since its triples move it by 0.64 eV for e⁻ + NbS2 → NbS + S⁺ + 2 e⁻.", "In the reference determinant of B2GP-PLYP-D3(BJ), NbS⁺ is a mixture of spins (⟨S²⟩ is 2.17, against 2.00 for a pure triplet), which makes B2GP-PLYP-D3(BJ) less sure.", "The methods disagree on the spin of NbS⁻: the quintet is lower in r²SCAN-D4, by up to 0.02 eV. The relaxed NbS⁻ is taken as the triplet in every method.", "In ωB97M-V, NbS⁻ is a mixture of spins (⟨S²⟩ is 2.29, against 2.00 for a pure triplet), and no energy is corrected for that."]}, "run_times": ["search over shapes, conformers and spins, with the learned potential OrbMol-v2, 2 runs (2 to 3 atoms): 9 to 13 s each on 4 vCPUs (AMD EPYC).", "ωB97X-D3(BJ) relaxations of a neutral species, with its vibrations, and its single points in four functionals and with spin–orbit coupling, and its ions at that structure, its Hartree–Fock orbitals and its dipole in small fields, in PySCF, 3 runs (1 to 3 atoms): 23 to 413 s each on 4 vCPUs (AMD EPYC).", "CCSD(T) in a quadruple-zeta basis, in PySCF, 3 runs (3 atoms): 48 to 671 s each on 8 vCPUs (AMD EPYC, Intel Xeon).", "search over the ions' shapes, conformers and spins, with the learned potential OrbMol-v2 (3 atoms): 26 s on 4 vCPUs (AMD EPYC).", "ωB97X-D3(BJ) relaxations of a cation, with its vibrations, and its single points in four functionals and with spin–orbit coupling, in PySCF, 3 runs (1 to 3 atoms): 10 to 431 s each on 4 vCPUs (AMD EPYC).", "ωB97X-D3(BJ) relaxations of an anion, with its vibrations, and its single points in four functionals and with spin–orbit coupling, in PySCF, 3 runs (1 to 3 atoms): 16 to 712 s each on 4 vCPUs (AMD EPYC).", "CCSD(T) in a quadruple-zeta basis, in PySCF, 6 runs (1 to 2 atoms): 6 to 278 s each on 4 vCPUs (AMD EPYC)."]}